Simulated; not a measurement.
{"formula": "MgHfCl6", "space_group": "P-31c", "property": "band gap", "method": {"name": "HSE06, without phonons or spin–orbit coupling, but for the values that name the coupling", "program": "dft"}, "notes": ["HSE06's band edges were sought on its k-mesh, at points where the ground state's bands lie at or near their edges, and where its own levels pointed to a narrower gap. So a place that symmetry doesn't fix is usually taken from those bands, and is only rough.", "The change that spin–orbit coupling makes to the gap is from HSE06 made self-consistent with it.", "Coordinates of k are in the reciprocal axes of the conventional cell."], "structure": {"cell": {"a": 6.299, "c": 11.703}, "sites": [["Mg", "2a", 0, 0, 0.25], ["Hf", "2c", "1/3", "2/3", 0.25], ["Cl", "12i", 0.0238, 0.3383, 0.1298]], "relaxed_in": "r²SCAN+rVV10", "starting_structure": "a calculated one, made by putting other elements into a structure from the Materials Project or the Crystallography Open Database and relaxing it with the learned potential PET-OMat"}, "values": {"band_gap_eV": 5.42, "gap_type": "indirect", "valence_top_at": "near k = (0.1, 0, 0)", "conduction_bottom_at": "K", "least_direct_gap_eV": 5.49, "least_direct_gap_at": "Γ", "band_gap_with_spin_orbit_eV": 5.34, "least_direct_gap_with_spin_orbit_eV": 5.43}, "ground_state": {"method": "r²SCAN+rVV10", "program": "dft", "energy_above_hull_meV_per_atom": 0, "band_gap_eV": 4.52, "band_gap_with_spin_orbit_eV": 4.43, "magnetic_order": "none"}, "notes_on_the_results": {"on_the_method": {"known_error": "In our tests on ten ionic halides to which it gave 4 to 6 eV, HSE06 was 1.1 to 2.6 eV narrower than the measured band gap."}}, "run_times": {"this_property": ["HSE06 single point with band energies, 2 runs (16 atoms): 15 s (12 k-points, bands at 2 k-points) and 41 s (18 k-points, bands at 4 k-points) on 16 vCPUs (AMD EPYC).", "HSE06+SOC single point with band energies (16 atoms, 12 k-points, bands at 2 k-points): 60 s on 32 vCPUs (AMD EPYC).", "Together these used 47 vCPU-minutes."]}}